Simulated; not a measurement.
{"formula": "Sr2IrBiN", "space_group": "P4/mmm", "property": "orbital make-up of the electronic states", "method": {"name": "r²SCAN+rVV10, with Löwdin's projections of the states", "program": "our DFT code", "known_error": "In our tests on 61 crystals, our DFT code and VASP agreed within 0.05 eV on a centre and 1 point on a share nine times in ten, but another choice of orbitals often changes a share by 10 to 60% of itself, and typically moves a centre by 0.1 eV, or by 0.3 for an early metal's d and 0.7 for a metal's p."}, "notes": ["Our DFT code projects the states on free atoms' orbitals, made orthogonal by Löwdin's method, and our own script averages over energy, so counts and shares are approximate.", "A shell's centre is the mean energy of the middle 80% of its filled states, over all its element's atoms, and its marks are the means around their 10% and 90% points. Its count includes its share of the bonds, so a formally empty shell has one too.", "What a shell has below the lowest energy that is counted, as in the 2s bands of N, O and F, is left out, so its count can be short.", "Energies are from the Fermi level, and states are counted down to −12 eV, or −17 for Bi 6s. A shell may have gaps between its marks, so its centre is a mean and needn't be a level. Weight in a distant band can pull a mark far out, and the centre too.", "Densities of states are of both spins, and are converged to about 5%, except beside narrow peaks and in dips. Those at the Fermi level are averaged over about 0.1 eV, so beside a steep edge they take in its tail.", "The rest of the states lies in shells that aren't named, such as most elements' outer s, or in no orbital, as between the atoms. Most metals' empty p shells aren't projected on, so their neighbours' counts and shares take in part of that weight.", "The empty d shell of Sr is projected on for the shares, and not for the counts.", "The d shell of Sr is wide enough to take in part of the neighbours' states, so its weight at the Fermi level can be too high.", "These states are calculated without spin–orbit coupling, which would split Bi 6p and Ir 5d."], "structure": {"cell": {"a": 5.74, "c": 3.721}, "sites": [["Sr", "2e", 0, 0.5, 0.5], ["Ir", "1a", 0, 0, 0], ["Bi", "1c", 0.5, 0.5, 0], ["N", "1b", 0, 0, 0.5]], "relaxed_in": "r²SCAN+rVV10", "starting_structure": "a calculated one from the Alexandria database"}, "values": {"filled_shells": {"Ir 5d": {"electrons_per_atom": 7.7, "centre_eV": -2.49, "lower_mark_eV": -5.8, "upper_mark_eV": -0.9}, "Bi 6s": {"electrons_per_atom": 1.8, "centre_eV": -10.49, "lower_mark_eV": -11.0, "upper_mark_eV": -9.1}, "Bi 6p": {"electrons_per_atom": 4.4, "centre_eV": -1.86, "lower_mark_eV": -3.3, "upper_mark_eV": -0.4}, "N 2p": {"electrons_per_atom": 4.2, "centre_eV": -4.85, "lower_mark_eV": -7.3, "upper_mark_eV": -2.2}}, "states_at_the_fermi_level_per_eV_per_atom": 0.43, "mean_states_per_eV_per_atom_in_ranges_from_the_fermi_level": {"−1.5 to 0 eV": 0.57, "−0.3 to 0 eV": 0.4, "0 to 0.3 eV": 0.32, "0 to 1.5 eV": 0.27}, "shares_at_the_fermi_level_percent": {"Bi 6p": 38, "Ir 5d": 28, "Sr 4d": 14, "N 2p": 12, "Bi 6s": 1, "the rest": 6}, "states_at_the_fermi_level_per_eV_per_atom_of_its_element": {"Sr 4d": 0.15, "Ir 5d": 0.61, "Bi 6s": 0.027, "Bi 6p": 0.83, "N 2p": 0.26}}, "ground_state": {"method": "r²SCAN+rVV10", "program": "our DFT code", "energy_above_hull_meV_per_atom": 67, "magnetic_order": "none"}, "notes_on_the_results": {"notes": ["Within 1.5 eV of the Fermi level the density of states, per eV and atom and averaged over about 0.1 eV, is highest (0.75) at −0.60 eV. It stays above half of that from −2.68 to −0.33 eV, which reaches beyond those 1.5 eV. Within 1.5 eV of the Fermi level it is lowest (0.22) at +0.55 eV."]}, "run_times": {"this_property": ["Our DFT code, r²SCAN+rVV10 single point with density of states, 2 runs (5 atoms, 360 k-points, 2,592-point k-mesh for the density of states): 33 to 42 s each on 4 vCPUs.", "Of these, the runs added for the analysis of the shells (methods run: r²SCAN+rVV10) used 2.8 vCPU-minutes.", "Of these, the runs added for the analysis of the Fermi level (methods run: r²SCAN+rVV10) used 2.2 vCPU-minutes.", "A calculation may also rest on runs that weren't added for it."]}}